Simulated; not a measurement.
{"formula": "Mg2Ti3O8", "space_group": "C2/m", "property": "surface energy and band edges", "of": {"face": "(1 1 0)", "termination": "O, with O at 0.27 Å and MgTi at 0.62 Å beneath it as cut"}, "method": {"name": "r²SCAN on a slab, with HSE06 for the band edges that are marked so", "program": "dft", "known_error": "In our tests on ten faces, ionisation energies were on average 0.4 eV off in HSE06 and 0.8 in r²SCAN, and up to 1.1 and 1.7 too low (MgO), and seven faces' affinities 0.3 and 0.4 eV off on average, and up to 0.9 and 1.2; the surface energy is untested."}, "notes": ["The cut breaks 7.2 Mg–O (2.10 Å) and 7.2 Ti–O (1.89 Å) bonds per nm², for the two new faces together.", "The slab is bare and stoichiometric. A learned potential (PET-OMat) chose its cut and starting positions, from which r²SCAN relaxed it, with its middle held. A reconstruction may have been missed.", "The remaining notes are on the crystal's structure and ground state.", "The gap in r²SCAN is typically 20 to 30% too narrow, by our tests."], "caution": "Some of these results are doubtful; see the notes after them.", "values": {"surface_energy_J_per_m2": 0.98, "ionisation_energy_eV": 7.19, "electron_affinity_eV": 4.25, "ionisation_energy_hse06_eV": 7.93, "electron_affinity_hse06_eV": 3.82, "gap_at_face_eV": 2.94, "tensile_surface_stress_averaged_over_directions_N_per_m": 1.6, "outer_atoms_move_out_from_slab_middle_A": {"O": 0.06}}, "structure": {"cell": {"a": 10.329, "b": 5.924, "c": 4.931, "beta": 110.89}, "sites": [["Mg", "4i", 0.2763, 0, 0.8487], ["Ti", "2a", 0, 0, 0], ["Ti", "4h", 0, 0.267, 0.5], ["O", "4i", 0.1077, 0, 0.4168], ["O", "4i", 0.3946, 0, 0.5806], ["O", "8j", 0.1152, 0.2255, 0.9042]], "relaxed_in": "r²SCAN", "starting_structure": "a calculated one from the Alexandria database", "slab": {"atoms": 52, "thickness_A": 20.2, "surface_cell": {"a": 4.93, "b": 5.95, "gamma": 108.0}}}, "ground_state": {"method": "r²SCAN", "program": "dft", "energy_above_hull_meV_per_atom": 62, "magnetic_order": "none"}, "notes_on_the_results": {"notes": ["The surface stress isn't converged with thickness: a thinner slab gives 1.9 N/m.", "The remaining notes are on the crystal's structure and ground state.", "Another structure of this formula, one from the Materials Project in space group P6_3mc, lies 14 meV per atom below the crystal."]}, "run_times": {"this_property": ["The learned potential PET-OMat, first guess at the structure, which DFT may not use (13 atoms): 12 s on 4 vCPUs (Intel Xeon).", "The learned potential PET-OMat, screening and relaxations of candidate slabs, 3 runs (at most 128 atoms): from 87 s (1 face) to 7.7 min (15 faces) on 16 vCPUs (AMD EPYC), summing to 11 min.", "r²SCAN relaxation in a fixed cell, 6 runs (cell with vacuum): from 17 s (39 atoms, 12 k-points, 5 steps) to 28 s (52 atoms, 12 k-points, 6 steps) on 16 vCPUs, summing to 2.2 min.", "r²SCAN single point, 8 runs (cell with vacuum): from 12 s (52 atoms, 4 k-points) to 27 s (65 atoms, 20 k-points) on 16 vCPUs, summing to 2.5 min.", "r²SCAN single point, 4 runs: from 7 s (13 atoms, 100 k-points) to 23 s (39 atoms, 9 k-points, cell with vacuum) on 4 vCPUs (Intel Xeon), summing to 55 s.", "r²SCAN single point with band energies, 3 runs (cell with vacuum): from 50 s (65 atoms, 20 k-points, bands at 28 k-points) to 73 s (78 atoms, 12 k-points, bands at 20 k-points) on 16 vCPUs (Intel Xeon), summing to 3.0 min.", "r²SCAN single point with band energies, 2 runs (13 atoms, bands at 1 k-point): 7 s (64 k-points) and 8 s (60 k-points) on 4 vCPUs (Intel Xeon).", "HSE06 single point with band energies (13 atoms, 64 k-points, bands at 3 k-points): 17 s on 16 vCPUs (AMD EPYC).", "HSE06 single point, 3 runs (cell with vacuum): from 35 s (39 atoms, 9 k-points) to 83 s (52 atoms, 4 k-points) on 16 vCPUs, summing to 2.7 min.", "Together these used 5.9 vCPU-hours.", "These runs were for 3 cuts of its faces together."]}}